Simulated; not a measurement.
{"conductor": "Ru (hcp)", "grain_boundary": "asymmetric 70° boundary (10 -6 -4 1)/(8 -6 -2 -9)", "guest": "F", "series": ["One F atom in each repeat of the asymmetric 70° boundary (10 -6 -4 1)/(8 -6 -2 -9) of Ru (hcp)"], "method_of_the_energies": "Plane-wave PAW DFT in our DFT code, at 0 K, without vibrations or spin–orbit coupling. The periodic cell has 238 atoms, and two boundaries about 16 Å apart, which an inversion makes alike. r²SCAN relaxed its atoms (to 0.015 eV/Å, on a coarser mesh, and without the program's test for saddles) and its third vector. The energies are single points on a mesh of 20 k-points in the whole zone, in a single layer along the normal, with a Gaussian smearing of 0.15 eV extrapolated to none, and with the search for lower electronic states on. Those in PBEsol and RPBE are on r²SCAN's structures, scaled evenly to each method's own bulk volume. The plane waves fade out smoothly around 570 eV in r²SCAN, 510 eV in PBEsol and 510 eV in RPBE. The segregation energy is the cost of moving the guest to the boundary from the perfect crystal, so a negative one favours the boundary. In the perfect crystal the guest has the lowest of 5 forms that r²SCAN relaxed, in holes that a learned potential proposed or in an atom's place, or from starts based on forms that our separate searches had found in other cells. That cell is fixed, and has 144 sites and 66 k-points. Any of the host's atoms that are gained or lost count at the bulk's energy. The clean boundary has the same cutoffs and k-points.", "method_of_the_resistance": "Landauer transmission at zero bias between two semi-infinite perfect crystals, from plane-wave PAW DFT in our DFT code, in r²SCAN, PBEsol and LAK (the meta-GGA of Lebeda, Aschebrock and Kümmel), all on one structure. The junction's potential comes from a slab of 344 atoms, with about 15 Å or more of each crystal, k-points that span 38 Å or more, a Gaussian smearing of 0.1 eV and no search for lower electronic states. Each crystal's potential comes from a bulk run of its own. The plane waves fade out smoothly around 570 eV in r²SCAN, 510 eV in PBEsol and 570 eV in LAK. The conductance per area, G, is averaged over the electrons' energies at 300 K, with the atoms at rest, and is summed over 52 inequivalent k-points in r²SCAN, on a fixed mesh of 10×10. With G₁ and G₂ the perfect crystals' ballistic conductances, the specific resistance is 1/G − (1/G₁ + 1/G₂)/2, a formula that takes the arriving electrons' directions to be randomised. 1 fΩ m² is 10⁻¹⁵ Ω m². The junction is one boundary of the periodic cell, cut midway to the next on each side, and not relaxed again. The program's second, refined self-consistent run was left out.", "structure_found_by": "The clean boundary is the lowest that r²SCAN relaxed after a search on learned potentials. The learned potential PET-MAD relaxed one F atom in each of 152 of the boundary's holes, which gave 79 unlike sites that lie within 4 Å of its plane and beside a disturbed atom. This series takes that potential's three lowest, and others spread evenly over its ranks. This one was number 57 from the lowest, and r²SCAN relaxed it, with no annealing. The guests repeat with the cell.", "tests": "For three lone O and C atoms at such boundaries in Ru and Cu, finer meshes at the boundary changed the segregation energy by at most 0.025 eV (2.5%). A finer sum over k-points, with 15 Å of each crystal in place of 11, changed the added resistance by at most 3% of itself. Thicker grains weren't tested with a guest. Without one, grains about 1.7 times as thick changed the resistance by 7% in MoSi2, by 4% in Cu and by under 2% in seven other conductors. On 15 ordered grain boundaries in 11 conductors, 25 Å of each crystal in the slab changed the resistance by at most 0.5%. As a second code, SIESTA with TBtrans repeated 21 of our smaller general boundaries and faults in PBEsol, on the same structures and by the same formula. Of those, 9 had guests, and all were drawn at random. Our DFT code's whole resistance differed from SIESTA's by a median 0.9%, and by at most 19%.", "lab_check": "We found no usable measurement of what a known amount of an impurity adds to a boundary's resistance. On elemental metals' clean boundaries this method missed its lab check, as in earlier studies, since real polycrystals resisted up to several times as much. These energies haven't been compared with measurements.", "geometry": {"chosen": "At random, from the boundaries with unlike planes on the two sides that fit a small periodic cell, are turned by over 15° and lie over 10° from a symmetric one. It stands for a general boundary, but isn't a draw from a real film's.", "lower grain": {"plane": "(10 -6 -4 1)", "along_x": "[0 -1 1 -2]"}, "upper grain": {"plane": "(8 -6 -2 -9)", "along_x": "[-2 -5 7 0]"}, "disorientation_deg": 70, "that_smallest_equivalent_rotation's_axis_from_the_boundary's_normal_deg": 36, "largest_strain_of_either_grain_in_the_plane_percent": 0.14, "r²SCAN_lattice_constants_A": [2.704, 2.704, 4.262]}, "doubts": ["Some of these results are doubtful; see the notes after them."], "guests_per_nm2": 0.99, "segregation_energy_eV": {"r²SCAN": -2.27, "PBEsol": -2.39, "RPBE": -2.07}, "resistance": {"r²SCAN": {"specific_resistance_fOhm_m2": 0.786, "conductance_per_fOhm_m2": 0.7043, "perfect_crystal's_ballistic_conductance_per_fOhm_m2": {"lower grain": 1.48, "upper grain": 1.69}, "percent_of_channels_reflected": {"lower grain": 52.5, "upper grain": 58.2}, "percent_that_must_reflect_for_want_of_a_channel_at_the_same_wavevector_of_this_cell": {"lower grain": 0.0, "upper grain": 12.0}, "change_in_the_resistance_on_every_other_k_point_percent": 0.3}, "PBEsol": {"specific_resistance_fOhm_m2": 0.786, "conductance_per_fOhm_m2": 0.7027, "perfect_crystal's_ballistic_conductance_per_fOhm_m2": {"lower grain": 1.48, "upper grain": 1.68}, "percent_of_channels_reflected": {"lower grain": 52.4, "upper grain": 58.1}, "percent_that_must_reflect_for_want_of_a_channel_at_the_same_wavevector_of_this_cell": {"lower grain": 0.0, "upper grain": 13.0}, "change_in_the_resistance_on_every_other_k_point_percent": 0.3}, "LAK": {"specific_resistance_fOhm_m2": 0.795, "conductance_per_fOhm_m2": 0.7001, "perfect_crystal's_ballistic_conductance_per_fOhm_m2": {"lower grain": 1.48, "upper grain": 1.69}, "percent_of_channels_reflected": {"lower grain": 52.9, "upper grain": 58.5}, "percent_that_must_reflect_for_want_of_a_channel_at_the_same_wavevector_of_this_cell": {"lower grain": 0.0, "upper grain": 12.0}, "change_in_the_resistance_on_every_other_k_point_percent": 0.0}}, "its_range_across_methods_as_percent_of_their_mean": 1.2, "resistivity_that_one_such_boundary_across_a_line_every_10_nm_would_add_uOhm_cm": {"r²SCAN": 7.86, "PBEsol": 7.86, "LAK": 7.95}, "the_clean_boundary": {"r²SCAN_energy_J_m2": 2.21, "specific_resistance_fOhm_m2": {"r²SCAN": 0.759, "PBEsol": 0.763, "LAK": 0.765}}, "added_resistance": {"fOhm_m2": {"r²SCAN": 0.027, "PBEsol": 0.024, "LAK": 0.03}, "as_percent_of_the_clean": {"r²SCAN": 3.5, "PBEsol": 3.1, "LAK": 4.0}, "agreement": "Every method has the resistance rise.", "fOhm_m2_on_every_other_k_point": {"r²SCAN": 0.026, "PBEsol": 0.026, "LAK": 0.028}}, "the_boundary": {"about": "In r²SCAN, against the perfect crystal with as many atoms. An atom is disturbed if its dozen or so nearest neighbours lie, as a root mean square, over 0.26 Å from their places on either side. Those counts, the distances and the holes are of the host's atoms alone. A guest's neighbours reach to 1.25 times its shortest bond to another element, allowing for the atoms' sizes.", "guests": [{"height_over_the_boundary's_plane_A": 1.7, "neighbours_A": [["Ru", 2.04], ["Ru", 2.07], ["Ru", 2.2], ["Ru", 2.42]], "Voronoi_volume_A3": 12.4, "Bader_charge_e": -0.72}], "the_guest_in_the_bulk": {"sort": "in an atom's place", "neighbours_A": [["Ru", 2.14], ["Ru", 2.15], ["Ru", 2.15]], "Voronoi_volume_A3": 13.6, "Bader_charge_e": -0.68}, "farthest_that_a_host_atom_moved_A": 1.09, "with_the_guests": {"repeat's_area_A2": 100.7, "excess_volume_A3_per_A2": 0.36, "disturbed_atoms_per_nm2": 38.7, "thickness_of_their_layer_A": 7.5, "change_in_pairs_within_3.24_A_per_nm2": {"Ru–Ru": -17.9}, "shortest_distances_A": {"Ru–Ru": {"here": 2.39, "in_the_bulk": 2.64}}, "roomiest_hole's_distance_to_its_atoms_A": {"here": 2.19, "in_the_bulk": 1.89}}, "clean": {"repeat's_area_A2": 100.7, "excess_volume_A3_per_A2": 0.29, "disturbed_atoms_per_nm2": 38.7, "thickness_of_their_layer_A": 6.9, "change_in_pairs_within_3.24_A_per_nm2": {"Ru–Ru": -16.9}, "shortest_distances_A": {"Ru–Ru": {"here": 2.39, "in_the_bulk": 2.64}}, "roomiest_hole's_distance_to_its_atoms_A": {"here": 2.11, "in_the_bulk": 1.89}}}, "structure": {"repeat_in_the_plane_A": [[9.7382, 0.0, 0.0], [4.1066, 10.3436, 0.0]], "lower_crystal": {"fills_the_heights_below_A": -0.134, "vectors_A": [[-9.7382, 0.0, 0.0], [-4.1066, -10.3436, 0.0], [-3.7427, -2.0334, 0.2681]], "atoms_A": [["Ru", 5.054, 1.687, -1.586], ["Ru", 3.558, 0.169, -0.022]]}, "atoms_between_A": [["Ru", 3.563, 0.164, -0.021], ["Ru", 10.281, 10.179, 0.021], ["Ru", 3.912, 8.488, 0.294], ["Ru", 6.544, 8.136, 0.305], ["Ru", 9.914, 6.444, 0.531], ["Ru", 2.803, 6.112, 0.565], ["Ru", 6.175, 4.418, 0.782], ["Ru", 8.793, 4.072, 0.805], ["Ru", 2.445, 2.372, 1.02], ["Ru", 5.064, 2.039, 1.081], ["Ru", 8.42, 0.351, 1.309], ["Ru", 1.32, 0.004, 1.356], ["Ru", 8.79, 8.66, 1.59], ["Ru", 11.403, 8.321, 1.67], ["Ru", 5.034, 6.63, 1.891], ["Ru", 7.662, 6.287, 1.92], ["Ru", 11.053, 4.592, 2.091], ["Ru", 3.929, 4.252, 2.137], ["Ru", 9.929, 2.21, 2.376], ["Ru", 7.304, 2.543, 2.405], ["Ru", 3.555, 0.51, 2.663], ["Ru", 6.167, 0.177, 2.715], ["Ru", 3.917, 8.845, 2.934], ["Ru", 6.523, 8.488, 2.989], ["Ru", 9.927, 6.817, 3.237], ["Ru", 2.784, 6.486, 3.269], ["Ru", 8.816, 4.415, 3.433], ["Ru", 6.175, 4.77, 3.499], ["Ru", 2.434, 2.708, 3.695], ["Ru", 5.053, 2.389, 3.757], ["Ru", 8.417, 0.706, 3.94], ["Ru", 1.341, 0.343, 4.019], ["Ru", 8.84, 9.007, 4.306], ["Ru", 11.435, 8.71, 4.404], ["Ru", 7.635, 6.651, 4.578], ["Ru", 5.021, 7.004, 4.597], ["Ru", 11.023, 4.878, 4.757], ["Ru", 3.919, 4.594, 4.764], ["Ru", 9.959, 2.53, 4.982], ["Ru", 7.295, 2.919, 5.075], ["Ru", 3.556, 0.832, 5.354], ["Ru", 6.173, 0.563, 5.412], ["Ru", 6.648, 8.801, 5.73], ["Ru", 9.866, 7.158, 5.92], ["Ru", 12.363, 6.771, 5.944], ["Ru", 8.782, 4.829, 5.98], ["Ru", 6.159, 5.244, 6.233], ["Ru", 5.023, 2.854, 6.297], ["Ru", 2.354, 2.958, 6.456], ["Ru", 8.571, 0.303, 6.477], ["Ru", 1.303, 0.475, 6.636], ["Ru", 4.29, 8.516, 6.731], ["Ru", 8.725, 9.431, 6.955], ["Ru", 3.719, 5.013, 7.203], ["Ru", 11.414, 8.67, 7.349], ["Ru", 9.544, 2.574, 7.392], ["Ru", 10.813, 5.036, 7.463], ["Ru", 7.716, 6.974, 7.615], ["Ru", 6.988, 1.999, 7.74], ["Ru", 7.999, 4.437, 8.201], ["Ru", 4.277, 1.65, 8.297], ["Ru", 6.299, 9.072, 8.382], ["Ru", 5.179, 6.696, 8.491], ["Ru", 5.527, 4.039, 8.625], ["Ru", 1.711, 1.426, 8.852], ["F", 9.202, 9.12, 8.915], ["Ru", 12.235, 6.397, 9.035], ["Ru", 2.806, 3.717, 9.114], ["Ru", 8.844, 1.006, 9.289], ["Ru", 3.643, 8.727, 9.3], ["Ru", 9.575, 6.018, 9.566], ["Ru", 9.99, 3.396, 9.719], ["Ru", 6.225, 0.684, 9.877], ["Ru", 10.877, 8.391, 9.894], ["Ru", 6.939, 5.634, 10.135], ["Ru", 7.342, 2.944, 10.214], ["Ru", 8.003, 7.995, 10.377], ["Ru", 3.541, 0.305, 10.443], ["Ru", 4.349, 5.278, 10.627], ["Ru", 4.707, 2.615, 10.718], ["Ru", 5.108, 10.255, 10.861], ["Ru", 5.483, 7.657, 10.937], ["Ru", 11.482, 4.923, 11.182], ["Ru", 2.11, 2.287, 11.306], ["Ru", 12.23, 9.883, 11.473], ["Ru", 12.591, 7.3, 11.478], ["Ru", 8.853, 4.547, 11.724], ["Ru", 9.233, 1.895, 11.781], ["Ru", 9.569, 9.505, 11.972], ["Ru", 9.969, 6.91, 12.025], ["Ru", 6.233, 4.166, 12.27], ["Ru", 6.597, 1.521, 12.315], ["Ru", 6.961, 9.15, 12.527], ["Ru", 7.357, 6.565, 12.542], ["Ru", 3.613, 3.807, 12.808], ["Ru", 3.98, 1.179, 12.867], ["Ru", 4.341, 8.783, 13.069], ["Ru", 4.741, 6.177, 13.096], ["Ru", 10.712, 3.438, 13.346], ["Ru", 1.353, 0.804, 13.38], ["Ru", 11.461, 8.425, 13.594], ["Ru", 11.846, 5.814, 13.635], ["Ru", 8.098, 3.059, 13.868], ["Ru", 8.477, 0.438, 13.924], ["Ru", 8.842, 8.052, 14.136], ["Ru", 9.22, 5.446, 14.175], ["Ru", 5.476, 2.688, 14.409], ["Ru", 5.852, 0.073, 14.45], ["Ru", 6.229, 7.687, 14.672], ["Ru", 6.596, 5.067, 14.714], ["Ru", 2.852, 2.327, 14.946], ["Ru", 7.338, 10.045, 14.988], ["Ru", 3.605, 7.316, 15.202], ["Ru", 3.978, 4.704, 15.251], ["Ru", 9.972, 1.956, 15.483], ["Ru", 4.721, 9.683, 15.526], ["Ru", 10.716, 6.949, 15.739], ["Ru", 11.091, 4.339, 15.787], ["Ru", 7.351, 1.588, 16.019], ["Ru", 11.835, 9.314, 16.063]], "upper_crystal": {"fills_the_heights_above_A": 16.168, "vectors_A": [[-9.7382, 0.0, 0.0], [-4.1066, -10.3436, 0.0], [0.7426, 4.988, 0.2679]], "atoms_A": [["Ru", 8.094, 6.577, 16.28], ["Ru", 8.471, 3.961, 16.324]]}}, "notes_on_the_results": {"doubts": ["The guest moved by 2.8 Å from the potential's site, and may now be at another of this series."]}, "run_times": ["relaxations of the guest in the boundary's holes, on the learned potential PET-MAD (238 atoms): 873 s on 32 vCPUs (Intel Xeon).", "r²SCAN relaxation of the boundary with its guest, in our DFT code (238 atoms): 774 s on 32 vCPUs (AMD EPYC).", "r²SCAN single points of the grains' perfect crystals, in our DFT code, 2 runs (2 atoms): 12 to 17 s each on one H200.", "r²SCAN relaxation of the clean boundary, in our DFT code (236 atoms): 12 s on one H200.", "relaxations of the guest in the perfect crystal's holes, on the learned potential PET-MAD (145 atoms): 98 s on 32 vCPUs (AMD EPYC).", "r²SCAN relaxation of the guest in the perfect crystal, in our DFT code, 3 runs (144 to 145 atoms): 16 to 20 s each on one H200.", "r²SCAN relaxation of the guest in the perfect crystal, in our DFT code, 2 runs (144 atoms): 14 to 16 s each on one H100.", "r²SCAN single point of the perfect supercell, in our DFT code, 2 runs (144 atoms): 11 to 66 s each on one H200.", "r²SCAN single point of the guest in the perfect crystal, in our DFT code, 2 runs (144 atoms): 105 to 114 s each on one H100.", "r²SCAN single point of the guest in the perfect crystal, in our DFT code (144 atoms): 110 s on one H200.", "PBEsol relaxation of the bulk, in our DFT code (2 atoms): 8 s on 16 vCPUs (AMD EPYC).", "PBEsol single point of the guest in the perfect crystal, in our DFT code (144 atoms): 55 s on one H100.", "PBEsol single point of the perfect supercell, in our DFT code (144 atoms): 40 s on one H200.", "RPBE relaxation of the bulk, in our DFT code (2 atoms): 9 s on 16 vCPUs (AMD EPYC).", "RPBE single point of the guest in the perfect crystal, in our DFT code (144 atoms): 65 s on one H100.", "RPBE single point of the perfect supercell, in our DFT code (144 atoms): 44 s on one H200.", "r²SCAN single point of the bicrystal with its guests, in our DFT code (238 atoms): 98 s on one H100.", "PBEsol single point of the bicrystal with its guests, in our DFT code (238 atoms): 50 s on one H100.", "PBEsol single points of the grains' perfect crystals, in our DFT code (2 atoms): 13 s on one H200.", "RPBE single point of the bicrystal with its guests, in our DFT code (238 atoms): 51 s on one H100.", "RPBE single points of the grains' perfect crystals, in our DFT code (2 atoms): 9 s on one H200.", "r²SCAN single point of the bicrystal, in our DFT code (236 atoms): 94 s on one H200.", "PBEsol single point of the bicrystal, in our DFT code (236 atoms): 50 s on one H200.", "RPBE single point of the bicrystal, in our DFT code (236 atoms): 46 s on one H200.", "r²SCAN transmission in our DFT code (344 atoms): 376 s on one H100.", "PBEsol transmission in our DFT code (344 atoms): 340 s on one H100.", "LAK transmission in our DFT code (344 atoms): 375 s on one H100.", "r²SCAN transmission in our DFT code (343 atoms): 329 s on one H200.", "PBEsol transmission in our DFT code (343 atoms): 279 s on one H200.", "LAK transmission in our DFT code (343 atoms): 324 s on one H200.", "r²SCAN relaxation of the boundary with its guests taken out again, in our DFT code (236 atoms): 955 s on 32 vCPUs (AMD EPYC 9755)."]}